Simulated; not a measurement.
{"formula": "CaW2O6", "space_group": "C2/m", "property": "electric field gradients and quadrupole couplings", "method": {"name": "r²SCAN+U (U = 3 eV on W)", "program": "dft", "known_error": "In our tests on 74 crystals, none a known magnet or with a U, 83 quadrupole couplings lay typically 10% from the measured ones, but small ones can be far off, and in four salts with nearly degenerate d orbitals Fe's Mössbauer splittings were mostly 1.6 to 3 times too large."}, "notes": ["The gradients are for atoms at rest. Vzz is the tensor's principal value of largest size. A coupling is the size of eQVzz/h, for the isotope's tabulated quadrupole moment Q (Stone, IAEA, INDC(NDS)-0833, 2021). A site's number counts its element's sites in the structure's order.", "Spin–orbit coupling is left out, which can move the gradients at and beside W. In our tests it moved some heavy elements' by next to nothing, and Bi's in Bi₂Se₃ by over half.", "We haven't compared a gradient at W with measurement, so the known error doesn't cover it.", "The gradients are those of the magnetic state, whose order, uneven filling of the orbitals or slight distortion can give a site a gradient or an asymmetry that the structure's symmetry forbids. Where it makes a site's atoms differ, the largest is given. An NQR line leaves out the hyperfine field of that order, which would split it.", "The remaining notes are on the crystal's structure and ground state.", "The gap in r²SCAN+U may be too narrow, but a U on Mo or W can also open a gap in a crystal that is really a metal.", "The magnetic orders were compared without spin–orbit coupling, which is strong on W, and can change which is lowest.", "r²SCAN+U can choose the wrong magnetic order, or give one to a crystal that really has none.", "A U can give moments to a compound with one d electron that really has none, as it does the metal SrVO₃, and VO₂, whose ions really pair.", "With a U, an order of the d orbitals can distort a crystal far more than it really does."], "caution": "Some of these results are doubtful; see the notes after them.", "values": {"sites": {"Ca": {"Vzz_1e21_V_per_m2": -1.38, "asymmetry": 0.53, "isotope": "43Ca", "quadrupole_coupling_size_MHz": 1.36, "highest_NQR_line_MHz": 0.283}, "W": {"Vzz_1e21_V_per_m2": 14.8, "asymmetry": 0.83}, "O1": {"Vzz_1e21_V_per_m2": 2.49, "asymmetry": 0.46, "Vzz_axis": "along b", "isotope": "17O", "quadrupole_coupling_size_MHz": 1.54, "highest_NQR_line_MHz": 0.445}, "O2": {"Vzz_1e21_V_per_m2": -2.4, "asymmetry": 0.99, "isotope": "17O", "quadrupole_coupling_size_MHz": 1.48, "highest_NQR_line_MHz": 0.393}}}, "structure": {"cell": {"a": 5.1, "b": 9.525, "c": 4.907, "beta": 91.25}, "sites": [["Ca", "2a", 0, 0, 0], ["W", "4h", 0, 0.3407, 0.5], ["O", "4i", 0.3701, 0, 0.7177], ["O", "8j", 0.1894, 0.182, 0.2867]], "relaxed_in": "r²SCAN+U (U = 3 eV on W)", "starting_structure": "a calculated one from the Alexandria database"}, "ground_state": {"method": "r²SCAN+U", "program": "dft", "energy_above_hull_meV_per_atom": 84, "magnetic_order": "ferromagnetic", "kind_of_order_is_decided_in_this_method": false}, "notes_on_the_results": {"notes": ["By Löwdin's projections, O1's p orbital along the axis of Vzz holds 1.61 electrons, and the two across it 1.68 each on average; O2's p orbital along the axis of Vzz holds 1.69 electrons, and the two across it 1.64 each on average. These counts move charge from anions to cations, so they compare only between sites with like neighbours, and to about 0.03 electron. In our tests an imbalance of under 0.2 electron followed the gradient poorly.", "Where the asymmetry is near 1, Vzz's sign and axis say little.", "The remaining notes are on the crystal's structure and ground state.", "The crystal's relaxation began in space group P-31m with 9 atoms in the primitive cell, and didn't keep that symmetry.", "One compound that might be among its lowest competing phases, W₈O₂₁ (from the Materials Project, space group Pbam, with 116 atoms in its primitive cell), went uncalculated, so the energy above the hull may be too low.", "The magnetic order is undecided, since an order that lay near or below parallel spins in rougher runs has no final run on this structure.", "The electrons with a U may settle in several states, and this is the lowest that a search found in this cell.", "A U works against bonds between atoms of Mo or W, and favours moments in their place: in our tests with r²SCAN, it removed the pairs of MoO₂'s measured structure, and took the real La₂Mo₂O₇ from 9 to 67 meV per atom above the hull. Here such atoms have moments and lie near enough to bond, so those moments, the structure and any gap may be false, and the crystal may seem more stable than it is."]}, "run_times": {"this_property": ["r²SCAN+U single point with electric field gradients (18 atoms, 180 k-points, spin-polarised): 24 s on 16 vCPUs (AMD EPYC).", "r²SCAN+U single point (18 atoms, 180 k-points, spin-polarised): 30 s on 16 vCPUs (AMD EPYC).", "Together these used 14 vCPU-minutes."]}}